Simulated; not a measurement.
{"formula": "C10H9F3N2O", "space_group": "P2_1", "property": "spin–orbit splittings at the band edges", "method": {"name": "r²SCAN with spin–orbit coupling", "program": "dft", "known_error": "In our tests on 11 semiconductors with no atom heavier than tellurium, r²SCAN's split-off energies were typically 5% under the measured ones (in Carrier and Wei, arXiv:cond-mat/0403409), while its gaps are usually too narrow, and its spin splittings have had only one test against measurement (Sakano et al., arXiv:1205.3005)."}, "notes": ["The bands, and so the gap, were made self-consistent with spin–orbit coupling, with no atom moved.", "Coordinates of k are in the reciprocal axes of the conventional cell.", "The remaining notes are on the crystal's structure and ground state.", "In a crystal of molecules, the gap in r²SCAN+rVV10 was typically 35 to 45% narrower than by G₀W₀ in our tests."], "structure": {"cell": {"a": 9.002, "b": 5.303, "c": 10.361, "beta": 110.46}, "sites": [["C", "2a", 0.1515, 0, 0.0376], ["C", "2a", 0.1627, 0.9438, 0.9104], ["C", "2a", 0.1985, 0.6981, 0.4013], ["C", "2a", 0.2063, 0.7826, 0.6481], ["C", "2a", 0.2361, 0.2015, 0.1144], ["C", "2a", 0.2596, 0.088, 0.8584], ["C", "2a", 0.2749, 0.0184, 0.7284], ["C", "2a", 0.2978, 0.7739, 0.5487], ["C", "2a", 0.3308, 0.3489, 0.0627], ["C", "2a", 0.3436, 0.2924, 0.9364], ["H", "2a", 0.077, 0.8848, 0.0763], ["H", "2a", 0.0791, 0.8052, 0.5936], ["H", "2a", 0.0964, 0.7856, 0.8517], ["H", "2a", 0.2299, 0.2428, 0.2148], ["H", "2a", 0.2241, 0.6124, 0.7107], ["H", "2a", 0.3959, 0.5069, 0.1222], ["H", "2a", 0.4071, 0.4604, 0.6358], ["H", "2a", 0.4217, 0.4032, 0.8991], ["H", "2a", 0.4372, 0.0698, 0.515], ["O", "2a", 0.4325, 0.6173, 0.5952], ["N", "2a", 0.3433, 0.0339, 0.5458], ["N", "2a", 0.3509, 0.1508, 0.6668], ["F", "2a", 0.0694, 0.844, 0.3471], ["F", "2a", 0.1482, 0.4582, 0.3956], ["F", "2a", 0.2852, 0.7155, 0.3191]], "relaxed_in": "r²SCAN+rVV10", "starting_structure": "a measured one from the Crystallography Open Database"}, "values": {"r²SCAN_gap_without_the_coupling_eV": 3.05, "r²SCAN_gap_with_the_coupling_eV": 3.05, "valence_top_at": "near k = (0.42, 0.17, −0.08)", "conduction_bottom_at": "zone-boundary point k = (0, 0, 0.5)", "valence_spin_splitting_meV": 0, "conduction_spin_splitting_meV": 0, "conduction_spin_splitting_coefficient_α_eV_Å": "under 0.05"}, "ground_state": {"method": "r²SCAN+rVV10", "program": "dft", "energy_above_hull_meV_per_atom": 319, "magnetic_order": "none"}, "notes_on_the_results": {"notes": ["Without the coupling, neither edge is a threefold level that lies clear of the other bands, so no split-off energy is given.", "Spins at the valence edge: the band's two branches lie within 1 meV of each other. The edge is a valley away from the k-points at which time reversal makes them meet, so it has no linear coefficient.", "Spins at the conduction edge: the band's two branches lie within 1 meV of each other. Near the zone-boundary point k = (0, 0, 0.5) they have no splitting that is linear in k, or one with a coefficient under 0.05 eV Å.", "The remaining notes are on the crystal's structure and ground state.", "Its volume ends 5% smaller than in the measured structure from which it began. The calculation leaves out thermal and zero-point expansion."]}, "run_times": {"this_property": ["r²SCAN single point, 2 runs (50 atoms): 8 s (24 k-points) and 26 s (96 k-points) on 16 vCPUs.", "r²SCAN single point with band energies, 3 runs (50 atoms, 24 k-points): from 13 s (bands at 10 k-points) to 23 s (bands at 73 k-points) on 16 vCPUs, summing to 50 s.", "r²SCAN+SOC single point with band energies (50 atoms, 24 k-points, with a search for the band edges over many further k-points): 83 s on 16 vCPUs (AMD EPYC).", "Together these used 45 vCPU-minutes."]}}